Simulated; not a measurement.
{"formula": "Sc3MgN", "space_group": "Cm", "property": "magnetic ground state among collinear orders", "method": {"name": "r²SCAN", "program": "dft", "known_error": "On metals with no moment on V to Ni or in an f shell in our tests, it told rightly whether a magnet has a net moment or is an antiferromagnet in 4 of 7, gave moments to 7 of 18 that have no magnetic order, and made weak magnets' moments several times too large. Its competing phases and elements may have used any of our builds. Put on one zero, their energies agreed within 0.13 meV per atom in nine of ten, but about one magnetic run in fifty ended in another state."}, "notes": ["The moments are spins alone, and a site's is that within a sphere whose radius is about 0.4 of its atom's shortest bond.", "A label such as Sc1 counts that element's sites, in the structure's order.", "The polarisation is averaged over about 0.1 eV.", "r²SCAN can give a metal moments that are too large, or that the real one lacks, and can choose the wrong order."], "caution": "Some of these results are doubtful; see the notes after them.", "structure": {"cell": {"a": 21.95, "b": 3.231, "c": 5.545, "beta": 104.13}, "sites": [["Sc", "2a", 0, 0, 0], ["Sc", "2a", 0.114, 0, 0.7717], ["Sc", "2a", 0.2459, 0, 0.5394], ["Sc", "2a", 0.367, 0, 0.0162], ["Sc", "2a", 0.4982, 0, 0.494], ["Sc", "2a", 0.6144, 0, 0.2772], ["Mg", "2a", 0.7411, 0, 0.0369], ["Mg", "2a", 0.872, 0, 0.5266], ["N", "2a", 0.0565, 0, 0.3873], ["N", "2a", 0.5579, 0, 0.8859]], "relaxed_in": "r²SCAN", "starting_structure": "a calculated one from the Alexandria database"}, "values": {"magnetic_order": "ferromagnetic", "kind_of_order_is_decided_in_this_method": true, "net_moment_μB_per_formula_unit": 1.28, "magnetisation_T": 0.16, "site_moments_μB": {"Sc1": 0.16, "Sc2": 0.05, "Sc3": 0.54, "Sc4": 0.12, "Sc5": 0.15, "Sc6": 0.14, "Mg1": 0.05, "Mg2": 0.04}, "spin_polarisation_at_fermi_level_percent": 0, "list_of_orders": [{"order": "parallel spins", "energy_meV_per_magnetic_atom": 0}, {"order": "another order (0.5 μB on only 1/3 of the Sc)", "energy_meV_per_magnetic_atom": 10.8}, {"order": "spins opposed in none of the Sc4–Sc4 pairs at 3.23 Å, all of the Sc3–Sc4 pairs at 4.39 Å, none of the Sc1–Sc3 pairs at 5.49 Å and all of the Sc3–Sc3 pairs at 5.55 Å", "energy_meV_per_magnetic_atom": 11.5}]}, "ground_state": {"method": "r²SCAN", "program": "dft", "energy_above_hull_meV_per_atom": 62}, "notes_on_the_results": {"notes": ["By their coarse meshes of k-points, the list's energies can be several meV off.", "The crystal lies 62 meV per atom above another structure of this formula, one from Alexandria in space group Pm-3m.", "This is the lowest state found from ten collinear starts. The list's distances and energies, per magnetic atom, are from rougher runs with fewer k-points, on the structure relaxed from parallel spins. With the two compared states relaxed and with the full k-points, the best other state (spins opposed in none of the Sc4–Sc4 pairs at 3.23 Å, all of Sc3–Sc4 at 4.39 Å, none of Sc1–Sc3 at 5.49 Å and all of Sc3–Sc3 at 5.55 Å) lies 4.7 meV per magnetic atom higher. Most of the moment lies outside the spheres of the atoms that count as magnetic, so these energies aren't couplings between those atoms' spins. The list leaves out further states, from +11.9 up. The atoms that count as magnetic here are 1/6 of the Sc."]}}